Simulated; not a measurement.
{"formula": "YAgSe2", "space_group": "P2_12_12_1", "property": "Bader charges", "method": {"name": "r²SCAN, with Bader's analysis of the density", "program": "our DFT code", "known_error": "In our tests on over 100 crystals, our DFT code's and VASP's mean charges of an element differed by 0.01 e in the median, and by about 0.3 e at most, in perchlorates, where our DFT code's match a calculation with all the electrons."}, "notes": ["A Bader charge is not an oxidation state: in a salt it's usually smaller, and in an alloy it also counts how the atoms share the space.", "Our own script averages the atoms' charges, and gives any maximum of the density on a bond between two like atoms of a non-metal or metalloid to those atoms.", "The remaining notes are on the crystal's structure and ground state.", "A real form can lie above another if it is made at high pressure or temperature. DFT can also misrank two forms, as r²SCAN puts rutile above anatase, and hcp Co above bcc.", "r²SCAN puts Cu's and Ag's filled d levels too high, so such a compound's gap is typically 0.6 to 1.1 eV too narrow, and can close."], "values": {"mean_charges_e": {"Ag": 0.33, "Y": 1.97, "Se": -1.15}, "mean_basin_volumes_Å3": {"Ag": 21.9, "Y": 15.1, "Se": 31.4}}, "structure": {"cell": {"a": 4.243, "b": 6.821, "c": 13.787}, "sites": [["Ag", "4a", 0.005, 0.2051, 0.3743], ["Y", "4a", 0.2302, 0.7055, 0.3725], ["Se", "4a", 0.2305, 0.5905, 0.7262], ["Se", "4a", 0.2349, 0.991, 0.5258]], "relaxed_in": "r²SCAN", "starting_structure": "a calculated one from the Materials Project"}, "ground_state": {"method": "r²SCAN", "program": "our DFT code", "energy_above_hull_meV_per_atom": 10, "magnetic_order": "none"}, "notes_on_the_results": {"notes": ["The remaining notes are on the crystal's structure and ground state.", "The crystal lies 10 meV per atom above another structure of this formula, one built by analogy with a form of YAgTe₂, in space group P-42_1m."]}, "run_times": {"this_property": ["Our DFT code, r²SCAN single point with Bader charges (16 atoms, 96 k-points): 66 s on 4 vCPUs (AMD EPYC)."]}}